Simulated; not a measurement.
{"formula": "FeCr2S4", "space_group": "Fd-3m", "property": "sound speeds, the Debye temperature, and rough estimates of the thermal conductivity", "method": {"name": "Christoffel's equation for sound, starting from the crystal as relaxed in revPBE+D3", "program": "dft", "in_general": "The elastic constants, from strained cells in the ground state's own method, give the speeds and the Debye temperature. Cahill's model gives the conductivity of a glass, and Slack's formula a rough one for the crystal, with no scattering calculated and the anharmonicity guessed from Poisson's ratio. In our test on 51 measured crystals, with r²SCAN's elastic constants, Slack's was typically off by a factor of 2.6, either way. The ground state's own program gives the stresses. Our own scripts fit the elastic constants to them, and apply the published formulas.", "caveats": ["The ground state's runs didn't search the filling of the open d or f shell, so a state of lower energy, perhaps with a gap, may have been missed."]}, "caution": "Some of these results are doubtful; see the notes after them.", "values": {"longitudinal_sound_speed_of_a_polycrystal_in_km/s": null, "shear_sound_speed_of_a_polycrystal_in_km/s": null, "Debye_mean_of_the_sound_speeds_in_km/s": null, "highest_sound_speed_in_any_direction_in_km/s": null, "lowest_sound_speed_in_any_direction_in_km/s": null, "acoustic_impedance_of_a_polycrystal_in_MRayl": null, "Debye_temperature_from_the_elastic_constants_in_K": null, "least_lattice_thermal_conductivity_at_300_K_by_Cahill's_model_in_W/(m_K)": null, "lattice_thermal_conductivity_at_300_K_by_Slack's_formula_in_W/(m_K)": null}, "structure": {"origin_choice": 2, "cell": {"a": 9.894}, "sites": [["Fe", "8a", 0.125, 0.125, 0.125], ["Cr", "16d", 0.5, 0.5, 0.5], ["S", "32e", 0.2563, 0.2563, 0.2563]], "relaxed_in": "revPBE+D3", "starting_structure": "a measured one from the Crystallography Open Database"}, "notes_on_the_results": {"notes": ["Sound, from the elastic constants by the DFT code's revPBE+D3: not settled. The energy jumps in a strained cell, as it does where the electrons end in another state, so the stresses give no reliable elastic constants."], "on_the_method": {"caveats": ["D3's coefficients change steeply with this crystal's size, which may have given it a false cell, energy, modulus or magnetic order."]}}, "run_times": {"this_calculation": ["revPBE+D3 relaxation in a fixed cell for the elastic constants, 3 runs (14 atoms, 10×10×10 k-mesh, spin-polarised): from 17 s (3 steps) to 20 min (14 steps) on 16 vCPUs, summing to 23 min."]}}